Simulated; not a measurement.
{"formula": "C10H6N2O4", "space_group": "P-1", "property": "point defect", "of": {"defect": "H vacancy", "site": ["H", "2i", 0.0692, 0.1127, 0.4519]}, "method": {"name": "r²SCAN+rVV10 supercell at one k-point, searched from several starting structures in PBEsol, corrected for its size, and set against HSE06's band edges", "program": "VASP 6.6.1, with our DFT code for the band edges and the permittivity, and pydefect 0.10.1 for the correction"}, "notes": ["The remaining notes are on the crystal's structure and ground state.", "In a crystal of molecules, the gap in r²SCAN+rVV10 was typically 35 to 45% narrower than by G₀W₀ in our tests."], "caution": "Some of these results are doubtful; see the notes after them.", "values": {"host_band_gap_eV": 2.84, "stable_charges": [1, 0, -1], "transition_levels": [{"charges": "+1/0", "above_valence_band_eV": 0.75, "below_conduction_band_eV": 2.09}, {"charges": "0/-1", "above_valence_band_eV": 2.42, "below_conduction_band_eV": 0.42}], "formation_energy_with_fermi_level_at_valence_band_top_eV": {"+1": -0.42, "0": 0.33, "-1": 2.75}, "formation_energy_with_fermi_level_in_mid_gap_eV": 0.33, "growth_for_these_energies": {"chemical_potentials_from_elements_at_0_K_eV": {"H": -0.66}, "in_equilibrium_with": ["the phases into which the crystal would decompose, in its place", "elemental C", "solid C₃H₃O₃N₃ from the Materials Project", "solid NH₄HCO₃ from the Materials Project", "solid CO₂ from the Materials Project"]}, "unpaired_electrons": {"+1": 0, "0": 1, "-1": 0}, "capture_of_a_carrier": {"charge_before": 1, "captures": "electron", "zero_phonon_line_eV": 2.09, "relaxation_energy_eV": 0.21, "mean_phonon_energy_meV": 125, "huang_rhys_factor": null, "classical_barrier_to_nonradiative_capture_eV": 4.11, "emission_peak_if_radiative_eV": 1.88, "emission_width_at_300_K_eV": 0.39}}, "structure": {"cell": {"a": 7.494, "b": 7.036, "c": 9.085, "alpha": 111.64, "beta": 104.01, "gamma": 91.12}, "sites": [["C", "2i", 0.0243, 0.192, 0.2433], ["C", "2i", 0.0602, 0.3358, 0.177], ["C", "2i", 0.0997, 0.2274, 0.4065], ["C", "2i", 0.1722, 0.5161, 0.2766], ["C", "2i", 0.2165, 0.4107, 0.5133], ["C", "2i", 0.2526, 0.5579, 0.4452], ["C", "2i", 0.3006, 0.468, 0.6851], ["C", "2i", 0.3696, 0.7424, 0.5438], ["C", "2i", 0.417, 0.6471, 0.7798], ["C", "2i", 0.4511, 0.7816, 0.7063], ["H", "2i", 0.0009, 0.6967, 0.952], ["H", "2i", 0.0692, 0.1127, 0.4519], ["H", "2i", 0.0653, 0.95, 0.8345], ["H", "2i", 0.2041, 0.6288, 0.2285], ["H", "2i", 0.3965, 0.8512, 0.4907], ["H", "2i", 0.4818, 0.6819, 0.908], ["O", "2i", 0.2071, 0.159, 0.6979], ["O", "2i", 0.293, 0.4278, 0.9242], ["O", "2i", 0.3349, 0.0112, 0.0551], ["O", "2i", 0.4021, 0.9061, 0.2556], ["N", "2i", 0.2648, 0.3424, 0.7747], ["N", "2i", 0.4203, 0.0322, 0.1943]], "relaxed_in": "r²SCAN+rVV10", "starting_structure": "a measured one from the Crystallography Open Database"}, "ground_state": {"method": "r²SCAN+rVV10", "program": "our DFT code", "energy_above_hull_meV_per_atom": 511, "magnetic_order": "none"}, "notes_on_the_results": {"notes": ["Charges from +3 to −1 were calculated, in a supercell of 88 atoms whose images lie 9.2 Å apart. There, at one mean-value k-point, away from Γ, VASP relaxed eleven defect structures with PBEsol, and then, with r²SCAN+rVV10, the best at each charge that the defect held. A relaxation stops, often at its first step in the second functional, once it is predicted to gain under 4 meV more in the first or 8 meV in the second, and that gain is counted. One that runs out of steps may have up to 50 meV left. The size correction (after Kumagai and Oba) uses a static permittivity of 2.7 to 4.7 by axis. Of three sites it is on the one that is lowest at a charge of +1, by 1.20 and 3.40 eV in PBEsol. Its other charges were started only there, and on another site its levels may differ. Of the six sites that H has, only three were calculated.", "Aligned by the mean electrostatic potential, HSE06's valence-band top lies 0.27 eV below r²SCAN+rVV10's, and its conduction-band bottom 0.41 eV above r²SCAN+rVV10's, whose gap is 2.16 eV with the supercell's settings. Unless it is said below, a deep level stays put while those edges move, so its depth changes by that edge's shift.", "At a charge of +1, one O atom nearby moves 1.3 Å towards the site, and then has 1 C at 1.38 Å and 1 N at 1.46 Å, while one other O atom moves 1.1 Å towards the site. At a charge of 0, with one unpaired electron and 60% of the atoms' spin on one O, one N and two C, one O atom nearby moves 1.3 Å towards the site, and then has 1 C at 1.37 Å and 1 N at 1.52 Å, while one other O atom moves 1.1 Å towards the site. At a charge of −1, one O atom nearby moves 1.6 Å, into the empty site, and then has 1 C at 1.28 Å, while one other O atom moves 0.8 Å.", "By these energies the crystal can't form from H₂, N₂ and O₂ at 1000 K and 1 bar (−0.71 eV for H, −1.03 eV for N and −1.10 eV for O), so, of the growths that its competing phases allow, the one that needs the least of those gases is taken, whether or not it is the best. These energies put the crystal 511 meV per atom above its competing phases of other formulas, so it is taken as level with them, which narrows the chemical potentials' range or fixes them.", "At a charge of +1 the defect can capture an electron from the conduction-band bottom, which frees 2.09 eV. The atoms then move, by 1.6 amu^½ Å in mass-weighted distance, and give 0.21 eV to phonons, so the emission peaks at 1.88 eV. Of that relaxation, 0.08 eV is the correction for the cell's size, mostly for the ions' polarisation beyond it. The motion and its forces are only those within the cell. By the forces that set off that motion, the phonons' mean energy is 125 meV, and so the Huang–Rhys factor is 1.7. That makes the band 0.39 eV wide at half its height in the cold, and 0.39 eV at 300 K. The two states' parabolas cross 4.1 eV up, which is the classical barrier to capture without light. Any error in HSE06's gap passes into these energies. Stiff modes rule the phonons' mean energy, and far softer ones the atoms' motion, so that Huang–Rhys factor can't be trusted. In our tests in GaN, this method's emission peaks were 0.15 to 0.9 eV too low.", "With the Fermi level less than 0.42 eV above the valence-band top, or less than 0.08 eV below the conduction-band bottom, its energy is below zero, so it would form until it had pushed the Fermi level back. No growth is in equilibrium with so unstable a crystal. Its own atoms' chemical potentials are on average 0.51 eV higher than those that are used, and one element's may be many times that, which would shift the formation energies, but not the levels.", "Only the nearest neighbours are listed, so longer bonds may be left out. HSE06 often makes so wide a gap too narrow, by a few tenths of an eV or, in the widest, by over 2 eV, so levels may lie further from one edge or both than is given, and one just inside the true gap may be missed. The edges' error also passes into the formation energies of charged states, and of those with a shallow or localised carrier.", "The remaining notes are on the crystal's structure and ground state.", "The crystal's relaxation moved far from the starting structure.", "Its volume ends 10% smaller and its cell's b ends 9% shorter than in the measured structure from which it began. The calculation leaves out thermal and zero-point expansion."], "on_the_method": {"known_error": "This sort of defect wasn't checked systematically, but donors' levels deeper than 0.1 eV were 0.4 eV from measured ones on average, and anion vacancies' 0.6 eV; formation energies were 0.5 eV off for Schottky and Frenkel pairs, nearly all in halides, and a like calculation of neutral oxygen vacancies was 0.8 eV off."}}, "run_times": {"this_property": ["Our DFT code, r²SCAN single point, 2 runs (44 atoms): 10 s (96 k-points) and 11 s (36 k-points) on 16 vCPUs (AMD EPYC).", "Our DFT code, r²SCAN single point with band energies, 3 runs (44 atoms): from 11 s (48 k-points, bands at 4 k-points) to 17 s (36 k-points, bands at 69 k-points) on 16 vCPUs, summing to 40 s.", "Our DFT code, HSE06 single point with band energies (44 atoms, 36 k-points, bands at 3 k-points): 4.1 min on 32 vCPUs (Intel Xeon).", "Our DFT code, r²SCAN DFPT Γ-point phonons, permittivity and Born charges with their ground state (44 atoms, 36 k-points, further k-points of its own for the field's response): 2.9 min on 16 vCPUs (Intel Xeon).", "pydefect, finite-size charge corrections, 11 runs: 2 to 3 s each on 4 vCPUs, summing to 26 s.", "Its runs, timed or not, include those on the perfect crystal, and any on an element, but not those behind its hull of competing phases."]}}